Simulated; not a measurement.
{"formula": "PbCO3", "space_group": "Pnma", "property": "relaxed structure and ground state", "method": {"name": "PBE", "program": "dft", "in_general": "The crystal is relaxed with density functional theory in a plane-wave PAW code, using PBE, a GGA functional, with spin. DFT starts from a learned potential's guess (PET-MAD or PET-OMat) where that lies near the starting structure, and from the starting structure too where the guess goes far. A few collinear magnetic orders are tried wherever a moment survives, and the relaxation keeps the starting symmetry unless such an order lowers it. All this is at 0 K, for perfectly ordered crystals, without zero-point energy, spin–orbit coupling, a Hubbard U or long-range dispersion forces.", "caveats": ["Spin–orbit coupling, which is left out, may narrow this gap. In our tests on 186 insulators with lead, pooled over methods from PBE and r²SCAN to hybrids and G₀W₀, it took 0.3 eV off the gap in the median, and up to 1.4."]}, "values": {"volume_Å3_per_atom": 14.13, "density_g_per_cm3": 6.28, "formation_energy_eV_per_atom": -1.393, "band_gap_eV": 3.36, "least_direct_gap_eV": 3.36, "magnetic_order": "none"}, "structure": {"cell": {"a": 6.307, "b": 5.234, "c": 8.563}, "sites": [["Pb", "4c", 0.2486, 0.25, 0.0827], ["C", "4c", 0.0851, 0.25, 0.7376], ["O", "4c", 0.0929, 0.25, 0.586], ["O", "8d", 0.0876, 0.0353, 0.8134]], "relaxed_in": "PBE", "starting_structure": "a measured one from the Crystallography Open Database", "before_relaxation": {"space_group": "Pnma", "cell": {"a": 6.141, "b": 5.179, "c": 8.492}, "sites": [["Pb", "4c", 0.2456, 0.25, 0.083], ["C", "4c", 0.0872, 0.25, 0.7378], ["O", "4c", 0.0965, 0.25, 0.587], ["O", "8d", 0.0889, 0.0356, 0.814]]}}, "measured": ["Measured at an unlisted temperature: a = 6.141 Å, b = 5.179 Å and c = 8.492 Å (Chevrier et al., Zeitschrift für Kristallographie, 1992; COD 9008411). The relaxed volume is 4.7% larger. In the measured cell, the relaxed fractional coordinates put every atom within 0.03 Å of its measured place."], "notes_on_the_results": {"notes": ["Relaxed PbCO₃: space group Pnma, 20 atoms in the primitive cell, 14.13 Å³ per atom, 6.28 g/cm³", "Neighbours: Pb has 9 O at 2.61 to 2.80 Å. C has 3 O at 1.30 Å. O1 has 1 C at 1.30 Å and 3 Pb (1 at 2.61 and 2 at 2.80 Å). O2 has 1 C at 1.30 Å and 3 Pb (1 at 2.68, 1 at 2.74 and 1 at 2.76 Å). The shortest Pb–C distance is 3.12 Å.", "Formation energy: −1.393 eV per atom, from fcc Pb (space group Fm-3m), graphite (space group P6_3/mmc) and O₂ molecules.", "Magnetism: no moments survive from a start with parallel spins.", "Band gap (PBE): 3.36 eV, direct, at Γ. Spin–orbit coupling, which is left out, may narrow this gap. In our tests on 186 insulators with lead, pooled over methods from PBE and r²SCAN to hybrids and G₀W₀, it took 0.3 eV off the gap in the median, and up to 1.4."]}, "run_times": {"this_calculation": ["PBE single point (20 atoms, 36 k-points, spin-polarised): 12 s on 4 vCPUs (Intel Xeon).", "PBE relaxation (20 atoms, 36 k-points, 10 steps): 20 s on 4 vCPUs (Intel Xeon).", "PBE relaxation (20 atoms, 120 k-points, 2 steps): 5 s on 16 vCPUs (AMD EPYC).", "PBE single point with band energies (20 atoms, 36 k-points, bands at 73 k-points): 6 s on 16 vCPUs (AMD EPYC).", "PBE single point with band energies (20 atoms, 36 k-points, bands at 11 k-points): 12 s on 4 vCPUs (Intel Xeon).", "Together these used 5.9 vCPU-minutes."]}}